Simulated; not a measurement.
{"formula": "TiOs", "space_group": "Pm-3m", "property": "relaxed structure and ground state", "method": {"name": "r²SCAN+D4", "program": "dft", "in_general": "The crystal is relaxed with density functional theory in a plane-wave PAW code, using r²SCAN+D4, with spin. That is r²SCAN, a meta-GGA functional, with the D4 correction for dispersion forces. DFT starts from a learned potential's guess (PET-MAD or PET-OMat) where that lies near the starting structure, and from the starting structure too where the guess goes far. A few collinear magnetic orders are tried wherever a moment survives, and the relaxation keeps the starting symmetry unless such an order lowers it. All this is at 0 K, for perfectly ordered crystals, without zero-point energy, spin–orbit coupling or a Hubbard U. D4 adds an attraction between pairs of atoms, whose strength goes by their elements, their numbers of neighbours and their estimated charges, and a term for triples. For many elements the pairs' strength can change abruptly with the number of neighbours, which put steps of up to 40 meV per atom in the energies of their measured crystals as we scaled the cells. Such steps turned up with Be, Na, Mg, K, Ca, Cr, Mn, Fe, Co, Ni, Rb, Sr, Tc, Ru, Pd, In, Sn, Cs, Ba, Eu, Re, Os, Tl and Pb, though seldom with some of them. Smaller ones, of up to about 7 meV per atom, also turned up with some of the other elements, most often Mo and W."}, "notes": ["The dispersion term of r²SCAN+D4 can change abruptly with an atom's number of neighbours. As we scaled measured crystals' cells, this put steps of up to 13 meV per atom in the energies of some with Os. We didn't check this crystal or its elements' references for such a step. One could make its cell and energy wrong."], "structure": {"cell": {"a": 3.075}, "sites": [["Ti", "1a", 0, 0, 0], ["Os", "1b", 0.5, 0.5, 0.5]], "relaxed_in": "r²SCAN+D4", "starting_structure": "a measured one from the Crystallography Open Database", "before_relaxation": {"space_group": "Pm-3m", "cell": {"a": 3.08}, "sites": [["Ti", "1a", 0, 0, 0], ["Os", "1b", 0.5, 0.5, 0.5]]}}, "values": {"volume_Å3_per_atom": 14.53, "density_g_per_cm3": 13.6, "formation_energy_eV_per_atom": -0.812, "band_gap_eV": 0.0, "magnetic_order": "none"}, "measured": ["Measured at an unlisted temperature: a = 3.080 Å (Russian Metallurgy, page 147, 1971; COD 1537945). The relaxed volume is 0.5% smaller."], "notes_on_the_results": {"notes": ["Relaxed TiOs: space group Pm-3m, 2 atoms in the primitive cell, 14.53 Å³ per atom, 13.60 g/cm³", "Neighbours: Ti has 8 Os at 2.66 Å and 6 Ti at 3.07 Å. Os has 8 Ti at 2.66 Å and 6 Os at 3.07 Å.", "Formation energy: −0.812 eV per atom, from ω-Ti (space group P6/mmm; r²SCAN+D4 puts this form 18 meV per atom lower than hcp Ti) and hcp Os (space group P6_3/mmc).", "Magnetism: no moments. No lower state came from starting with parallel spins.", "Band gap (r²SCAN+D4): none, so it is a metal. Its electrons could fill whole bands, but these overlap the next by at least 1.32 eV. The density of states at the Fermi level, averaged over about 0.1 eV, is 0.17 per eV per atom."]}, "run_times": {"this_calculation": ["r²SCAN+D4 single point, 4 runs (2 atoms): from 6 s (500 k-points, spin-polarised) to 8 s (2,048 k-points, spin-polarised, light settings) on 4 vCPUs (Intel Xeon), summing to 27 s.", "r²SCAN+D4 relaxation, 2 runs (2 atoms, 4 steps): 6 s (3,456 k-points) and 12 s (6,750 k-points) on 4 vCPUs (Intel Xeon).", "r²SCAN+D4 single point with band energies (2 atoms, 1,458 k-points, bands at 248 k-points): 6 s on 4 vCPUs (Intel Xeon).", "Together these used 3.4 vCPU-minutes."]}}